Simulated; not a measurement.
{"series": "On ScF₃(100) at its fivefold site, a reagent hands one Br to one Sc atom, and leaves with one of the surface's halogen atoms", "what_changes": "the reagent", "about": "These values are gathered from the members' own records, and the series may have further members that aren't given here. A pair of members is compared in the methods that have both. The methods disagree on it if two put it in opposite orders, each by more than any stated margin, and it's otherwise too close to tell if one is within that margin. Signs are counted likewise. A percentage is null where the mean size is within the margin. Agreement between methods doesn't show that they're right.", "quantities": [{"quantity": "the barrier from the lowest earlier minimum on the surface to the saddle, in eV", "methods_and_checks": ["A model of a step in thermal atomic layer etching. Materials and reagents are varied systematically, so this pair needn't be a known or workable etch. A star marks what is bound to the surface. Each gas is the one written molecule, though some would condense or form dimers, as those of Al and Ga do strongly. Plane-wave PAW DFT on slabs in the DFT code, with no zero-point terms. A learned potential proposed the structures, r²SCAN+rVV10 converged them, and any other method is a single point on those. This sort missed our check against the temperatures at which chlorosilanes begin to exchange Cl for F on fluoride powders, which tests only an order. Over 14 cases, the path's highest point over the free reagent in r²SCAN+rVV10 put 16 of 22 like pairs (73%) in the measured order, where the mark was 75% and chance gives 50%. No other reagent or sort of surface was tested. Si(CH₃)₄, which doesn't react, lay above SiCl₄ on 5 of the 5 fluorides that have both values, where the mark was 5 of 6. No single step's measured barrier was found. RPBE has no dispersion term, so can put a state that dispersion binds, as it does a large adsorbed molecule, far too high. The methods' agreement is therefore also counted without it. A search with twice the effort and another seed led DFT to a highest saddle or a product over 0.1 eV lower in 8 of 28 repeated cases (by up to 1.19 eV), and to another sort of outcome in 3. On bare oxides alone, it found a lower one in 4 of 7. "], "members": [{"member": "BBr₃", "note": "F* + BBr₃ → Br* + BFBr₂. B goes to a terminal F that isn't bonded to that Sc atom. The B–F bond is already made at the path's start, so its saddle is only a later part's, and an earlier one may lie higher. In r²SCAN+rVV10 this path's own products lie 0.5 eV above the saddle. Its own record lists a doubt.", "r²SCAN+rVV10": 0.26, "HSE06-D3(BJ)": 0.33, "rev-vdW-DF2": 0.27, "RPBE": 0.28, "ωB97M-V": 0.28}, {"member": "HBr", "note": "F* + HBr → Br* + HF. H goes to a terminal F that isn't bonded to that Sc atom. The H–F bond is already made at the path's start, and its forming may have a barrier. In r²SCAN+rVV10 this path's own products lie 0.3 eV above the saddle. Its path's highest saddle is another motion's."}, {"member": "SiBr₄", "note": "F* + SiBr₄ → Br* + SiFBr₃. Si goes to a terminal F that isn't bonded to that Sc atom.", "r²SCAN+rVV10": 0.23, "HSE06-D3(BJ)": 0.29, "rev-vdW-DF2": 0.26, "RPBE": 0.6, "ωB97M-V": 0.2}], "agreement": {"margin": 0.03, "all methods but RPBE": {"on_each_member's_sign": {"agree": 2, "disagree": 0}, "on_each_pair's_order": {"agree": 0, "disagree": 0, "too_close_to_tell": 1}}, "all methods": {"on_each_member's_sign": {"agree": 2, "disagree": 0}, "on_each_pair's_order": {"agree": 0, "disagree": 1}}, "HSE06-D3(BJ) against r²SCAN+rVV10": {"on_each_member's_sign": {"agree": 2, "disagree": 0}, "on_each_pair's_order": {"agree": 0, "disagree": 0, "too_close_to_tell": 1}, "mean_difference": 0.065, "mean_absolute_difference_as_percent_of_the_mean_size": 26.5, "mean_absolute_difference_in_changes_between_members_as_percent_of_their_mean_size": null}, "rev-vdW-DF2 against r²SCAN+rVV10": {"on_each_member's_sign": {"agree": 2, "disagree": 0}, "on_each_pair's_order": {"agree": 0, "disagree": 0, "too_close_to_tell": 1}, "mean_difference": 0.02, "mean_absolute_difference_as_percent_of_the_mean_size": 8.2, "mean_absolute_difference_in_changes_between_members_as_percent_of_their_mean_size": null}, "ωB97M-V against r²SCAN+rVV10": {"on_each_member's_sign": {"agree": 2, "disagree": 0}, "on_each_pair's_order": {"agree": 0, "disagree": 0, "too_close_to_tell": 1}, "mean_difference": -0.005, "mean_absolute_difference_as_percent_of_the_mean_size": 10.2, "mean_absolute_difference_in_changes_between_members_as_percent_of_their_mean_size": null}, "RPBE against r²SCAN+rVV10": {"on_each_member's_sign": {"agree": 2, "disagree": 0}, "on_each_pair's_order": {"agree": 0, "disagree": 0, "too_close_to_tell": 1}, "mean_difference": 0.195, "mean_absolute_difference_as_percent_of_the_mean_size": 79.6, "mean_absolute_difference_in_changes_between_members_as_percent_of_their_mean_size": null}}}, {"quantity": "the largest rise on the whole way from the reactants to the products, any desorption included, in eV", "methods_and_checks": ["A model of a step in thermal atomic layer etching. Materials and reagents are varied systematically, so this pair needn't be a known or workable etch. A star marks what is bound to the surface. Each gas is the one written molecule, though some would condense or form dimers, as those of Al and Ga do strongly. Plane-wave PAW DFT on slabs in the DFT code, with no zero-point terms. A learned potential proposed the structures, r²SCAN+rVV10 converged them, and any other method is a single point on those. This sort missed our check against the temperatures at which chlorosilanes begin to exchange Cl for F on fluoride powders, which tests only an order. Over 14 cases, the path's highest point over the free reagent in r²SCAN+rVV10 put 16 of 22 like pairs (73%) in the measured order, where the mark was 75% and chance gives 50%. No other reagent or sort of surface was tested. Si(CH₃)₄, which doesn't react, lay above SiCl₄ on 5 of the 5 fluorides that have both values, where the mark was 5 of 6. No single step's measured barrier was found. RPBE has no dispersion term, so can put a state that dispersion binds, as it does a large adsorbed molecule, far too high. The methods' agreement is therefore also counted without it. A search with twice the effort and another seed led DFT to a highest saddle or a product over 0.1 eV lower in 8 of 28 repeated cases (by up to 1.19 eV), and to another sort of outcome in 3. On bare oxides alone, it found a lower one in 4 of 7. "], "members": [{"member": "BBr₃", "note": "F* + BBr₃ → Br* + BFBr₂. B goes to a terminal F that isn't bonded to that Sc atom. The B–F bond is already made at the path's start, so its saddle is only a later part's, and an earlier one may lie higher. In r²SCAN+rVV10 this path's own products lie 0.5 eV above the saddle. In r²SCAN+rVV10 it is the leaving molecule's desorption (with any later settling of the surface), after the exchange, from the most strongly bound state that a separate search found, into which no path was calculated. Along the path alone it's 1.45 eV. Its own record lists a doubt.", "r²SCAN+rVV10": 1.64, "HSE06-D3(BJ)": 1.59, "rev-vdW-DF2": 1.27, "RPBE": 0.33, "ωB97M-V": 1.63}, {"member": "HBr", "note": "F* + HBr → Br* + HF. H goes to a terminal F that isn't bonded to that Sc atom. The H–F bond is already made at the path's start, and its forming may have a barrier. In r²SCAN+rVV10 this path's own products lie 0.3 eV above the saddle. Its path's highest saddle is another motion's. In r²SCAN+rVV10 it is the leaving molecule's desorption (with any later settling of the surface), after the exchange, from the most strongly bound state that a separate search found, into which no path was calculated. Along the path alone it's 0.97 eV. Its own record lists a doubt. Its path starts with one bond already parted, for which no saddle was located.", "r²SCAN+rVV10": 1.4, "HSE06-D3(BJ)": 1.25, "rev-vdW-DF2": 1.22, "RPBE": 0.8, "ωB97M-V": 1.34}, {"member": "SiBr₄", "note": "F* + SiBr₄ → Br* + SiFBr₃. Si goes to a terminal F that isn't bonded to that Sc atom. In r²SCAN+rVV10 it is the leaving molecule's desorption (with any later settling of the surface), after the exchange, from the most strongly bound state that a separate search found, into which no path was calculated. Along the path alone it's 0.41 eV.", "r²SCAN+rVV10": 0.82, "HSE06-D3(BJ)": 0.85, "rev-vdW-DF2": 0.62, "RPBE": 0.89, "ωB97M-V": 0.82}], "agreement": {"margin": 0.03, "all methods but RPBE": {"on_each_member's_sign": {"agree": 3, "disagree": 0}, "on_each_pair's_order": {"agree": 3, "disagree": 0}}, "all methods": {"on_each_member's_sign": {"agree": 3, "disagree": 0}, "on_each_pair's_order": {"agree": 0, "disagree": 3}}, "HSE06-D3(BJ) against r²SCAN+rVV10": {"on_each_member's_sign": {"agree": 3, "disagree": 0}, "on_each_pair's_order": {"agree": 3, "disagree": 0}, "mean_difference": -0.0567, "mean_absolute_difference_as_percent_of_the_mean_size": 6.0, "mean_absolute_difference_in_changes_between_members_as_percent_of_their_mean_size": 22.0}, "rev-vdW-DF2 against r²SCAN+rVV10": {"on_each_member's_sign": {"agree": 3, "disagree": 0}, "on_each_pair's_order": {"agree": 3, "disagree": 0}, "mean_difference": -0.25, "mean_absolute_difference_as_percent_of_the_mean_size": 19.4, "mean_absolute_difference_in_changes_between_members_as_percent_of_their_mean_size": 23.2}, "ωB97M-V against r²SCAN+rVV10": {"on_each_member's_sign": {"agree": 3, "disagree": 0}, "on_each_pair's_order": {"agree": 3, "disagree": 0}, "mean_difference": -0.0233, "mean_absolute_difference_as_percent_of_the_mean_size": 1.8, "mean_absolute_difference_in_changes_between_members_as_percent_of_their_mean_size": 7.3}, "RPBE against r²SCAN+rVV10": {"on_each_member's_sign": {"agree": 3, "disagree": 0}, "on_each_pair's_order": {"agree": 0, "disagree": 3}, "mean_difference": -0.613, "mean_absolute_difference_as_percent_of_the_mean_size": 51.3, "mean_absolute_difference_in_changes_between_members_as_percent_of_their_mean_size": 168.3}}}, {"quantity": "the saddle's energy from the gas, in eV", "methods_and_checks": ["A model of a step in thermal atomic layer etching. Materials and reagents are varied systematically, so this pair needn't be a known or workable etch. A star marks what is bound to the surface. Each gas is the one written molecule, though some would condense or form dimers, as those of Al and Ga do strongly. Plane-wave PAW DFT on slabs in the DFT code, with no zero-point terms. A learned potential proposed the structures, r²SCAN+rVV10 converged them, and any other method is a single point on those. This sort missed our check against the temperatures at which chlorosilanes begin to exchange Cl for F on fluoride powders, which tests only an order. Over 14 cases, the path's highest point over the free reagent in r²SCAN+rVV10 put 16 of 22 like pairs (73%) in the measured order, where the mark was 75% and chance gives 50%. No other reagent or sort of surface was tested. Si(CH₃)₄, which doesn't react, lay above SiCl₄ on 5 of the 5 fluorides that have both values, where the mark was 5 of 6. No single step's measured barrier was found. RPBE has no dispersion term, so can put a state that dispersion binds, as it does a large adsorbed molecule, far too high. The methods' agreement is therefore also counted without it. A search with twice the effort and another seed led DFT to a highest saddle or a product over 0.1 eV lower in 8 of 28 repeated cases (by up to 1.19 eV), and to another sort of outcome in 3. On bare oxides alone, it found a lower one in 4 of 7. "], "members": [{"member": "BBr₃", "note": "F* + BBr₃ → Br* + BFBr₂. B goes to a terminal F that isn't bonded to that Sc atom. The B–F bond is already made at the path's start, so its saddle is only a later part's, and an earlier one may lie higher. In r²SCAN+rVV10 this path's own products lie 0.5 eV above the saddle. Its own record lists a doubt.", "r²SCAN+rVV10": -1.23, "HSE06-D3(BJ)": -1.14, "rev-vdW-DF2": -0.88, "RPBE": 0.12, "ωB97M-V": -1.24}, {"member": "HBr", "note": "F* + HBr → Br* + HF. H goes to a terminal F that isn't bonded to that Sc atom. The H–F bond is already made at the path's start, and its forming may have a barrier. In r²SCAN+rVV10 this path's own products lie 0.3 eV above the saddle. Its path's highest saddle is another motion's."}, {"member": "SiBr₄", "note": "F* + SiBr₄ → Br* + SiFBr₃. Si goes to a terminal F that isn't bonded to that Sc atom.", "r²SCAN+rVV10": -0.49, "HSE06-D3(BJ)": -0.5, "rev-vdW-DF2": -0.29, "RPBE": 0.89, "ωB97M-V": -0.52}], "agreement": {"margin": 0.03, "all methods but RPBE": {"on_each_member's_sign": {"agree": 2, "disagree": 0}, "on_each_pair's_order": {"agree": 1, "disagree": 0}}, "all methods": {"on_each_member's_sign": {"agree": 0, "disagree": 2}, "on_each_pair's_order": {"agree": 1, "disagree": 0}}, "HSE06-D3(BJ) against r²SCAN+rVV10": {"on_each_member's_sign": {"agree": 2, "disagree": 0}, "on_each_pair's_order": {"agree": 1, "disagree": 0}, "mean_difference": 0.04, "mean_absolute_difference_as_percent_of_the_mean_size": 5.8, "mean_absolute_difference_in_changes_between_members_as_percent_of_their_mean_size": 13.5}, "rev-vdW-DF2 against r²SCAN+rVV10": {"on_each_member's_sign": {"agree": 2, "disagree": 0}, "on_each_pair's_order": {"agree": 1, "disagree": 0}, "mean_difference": 0.275, "mean_absolute_difference_as_percent_of_the_mean_size": 32.0, "mean_absolute_difference_in_changes_between_members_as_percent_of_their_mean_size": 20.3}, "ωB97M-V against r²SCAN+rVV10": {"on_each_member's_sign": {"agree": 2, "disagree": 0}, "on_each_pair's_order": {"agree": 1, "disagree": 0}, "mean_difference": -0.02, "mean_absolute_difference_as_percent_of_the_mean_size": 2.3, "mean_absolute_difference_in_changes_between_members_as_percent_of_their_mean_size": 2.7}, "RPBE against r²SCAN+rVV10": {"on_each_member's_sign": {"agree": 0, "disagree": 2}, "on_each_pair's_order": {"agree": 1, "disagree": 0}, "mean_difference": 1.36, "mean_absolute_difference_as_percent_of_the_mean_size": 158.7, "mean_absolute_difference_in_changes_between_members_as_percent_of_their_mean_size": 4.1}}}, {"quantity": "the adsorption energy, in eV", "methods_and_checks": ["A model of a step in thermal atomic layer etching. Materials and reagents are varied systematically, so this pair needn't be a known or workable etch. A star marks what is bound to the surface. Each gas is the one written molecule, though some would condense or form dimers, as those of Al and Ga do strongly. Plane-wave PAW DFT on slabs in the DFT code, with no zero-point terms. A learned potential proposed the structures, r²SCAN+rVV10 converged them, and any other method is a single point on those. This sort missed our check against the temperatures at which chlorosilanes begin to exchange Cl for F on fluoride powders, which tests only an order. Over 14 cases, the path's highest point over the free reagent in r²SCAN+rVV10 put 16 of 22 like pairs (73%) in the measured order, where the mark was 75% and chance gives 50%. No other reagent or sort of surface was tested. Si(CH₃)₄, which doesn't react, lay above SiCl₄ on 5 of the 5 fluorides that have both values, where the mark was 5 of 6. No single step's measured barrier was found. RPBE has no dispersion term, so can put a state that dispersion binds, as it does a large adsorbed molecule, far too high. The methods' agreement is therefore also counted without it. A search with twice the effort and another seed led DFT to a highest saddle or a product over 0.1 eV lower in 8 of 28 repeated cases (by up to 1.19 eV), and to another sort of outcome in 3. On bare oxides alone, it found a lower one in 4 of 7. "], "members": [{"member": "BBr₃", "note": "F* + BBr₃ → Br* + BFBr₂. The gas is bound as an adduct, by its B to the surface's F. Its own record lists a doubt.", "r²SCAN+rVV10": -1.49, "HSE06-D3(BJ)": -1.47, "rev-vdW-DF2": -1.15, "RPBE": -0.16, "ωB97M-V": -1.52}, {"member": "SiBr₄", "note": "F* + SiBr₄ → Br* + SiFBr₃. The gas is bound as an adduct, by its Si to the surface's F.", "r²SCAN+rVV10": -0.75, "HSE06-D3(BJ)": -0.69, "rev-vdW-DF2": -0.41, "RPBE": 0.85, "ωB97M-V": -0.76}], "agreement": {"margin": 0.03, "all methods but RPBE": {"on_each_member's_sign": {"agree": 2, "disagree": 0}, "on_each_pair's_order": {"agree": 1, "disagree": 0}}, "all methods": {"on_each_member's_sign": {"agree": 1, "disagree": 1}, "on_each_pair's_order": {"agree": 1, "disagree": 0}}, "HSE06-D3(BJ) against r²SCAN+rVV10": {"on_each_member's_sign": {"agree": 2, "disagree": 0}, "on_each_pair's_order": {"agree": 1, "disagree": 0}, "mean_difference": 0.04, "mean_absolute_difference_as_percent_of_the_mean_size": 3.6, "mean_absolute_difference_in_changes_between_members_as_percent_of_their_mean_size": 5.4}, "rev-vdW-DF2 against r²SCAN+rVV10": {"on_each_member's_sign": {"agree": 2, "disagree": 0}, "on_each_pair's_order": {"agree": 1, "disagree": 0}, "mean_difference": 0.34, "mean_absolute_difference_as_percent_of_the_mean_size": 30.4, "mean_absolute_difference_in_changes_between_members_as_percent_of_their_mean_size": 0.0}, "ωB97M-V against r²SCAN+rVV10": {"on_each_member's_sign": {"agree": 2, "disagree": 0}, "on_each_pair's_order": {"agree": 1, "disagree": 0}, "mean_difference": -0.02, "mean_absolute_difference_as_percent_of_the_mean_size": 1.8, "mean_absolute_difference_in_changes_between_members_as_percent_of_their_mean_size": 2.7}, "RPBE against r²SCAN+rVV10": {"on_each_member's_sign": {"agree": 1, "disagree": 1}, "on_each_pair's_order": {"agree": 1, "disagree": 0}, "mean_difference": 1.47, "mean_absolute_difference_as_percent_of_the_mean_size": 130.8, "mean_absolute_difference_in_changes_between_members_as_percent_of_their_mean_size": 36.5}}}, {"quantity": "the reaction energy, in eV", "methods_and_checks": ["A model of a step in thermal atomic layer etching. Materials and reagents are varied systematically, so this pair needn't be a known or workable etch. A star marks what is bound to the surface. Each gas is the one written molecule, though some would condense or form dimers, as those of Al and Ga do strongly. Plane-wave PAW DFT on slabs in the DFT code, with no zero-point terms. A learned potential proposed the structures, r²SCAN+rVV10 converged them, and any other method is a single point on those. This sort missed our check against the temperatures at which chlorosilanes begin to exchange Cl for F on fluoride powders, which tests only an order. Over 14 cases, the path's highest point over the free reagent in r²SCAN+rVV10 put 16 of 22 like pairs (73%) in the measured order, where the mark was 75% and chance gives 50%. No other reagent or sort of surface was tested. Si(CH₃)₄, which doesn't react, lay above SiCl₄ on 5 of the 5 fluorides that have both values, where the mark was 5 of 6. No single step's measured barrier was found. RPBE has no dispersion term, so can put a state that dispersion binds, as it does a large adsorbed molecule, far too high. The methods' agreement is therefore also counted without it. A search with twice the effort and another seed led DFT to a highest saddle or a product over 0.1 eV lower in 8 of 28 repeated cases (by up to 1.19 eV), and to another sort of outcome in 3. On bare oxides alone, it found a lower one in 4 of 7. "], "members": [{"member": "BBr₃", "note": "F* + BBr₃ → Br* + BFBr₂. Its own record lists a doubt.", "r²SCAN+rVV10": -0.73, "HSE06-D3(BJ)": -0.68, "rev-vdW-DF2": -0.56, "RPBE": -0.33, "ωB97M-V": -0.8}, {"member": "HBr", "note": "F* + HBr → Br* + HF. Its own record lists a doubt.", "r²SCAN+rVV10": -0.04, "HSE06-D3(BJ)": -0.08, "rev-vdW-DF2": 0.08, "RPBE": 0.28, "ωB97M-V": -0.09}, {"member": "SiBr₄", "note": "F* + SiBr₄ → Br* + SiFBr₃.", "r²SCAN+rVV10": -0.58, "HSE06-D3(BJ)": -0.48, "rev-vdW-DF2": -0.4, "RPBE": -0.17, "ωB97M-V": -0.62}], "agreement": {"margin": 0.03, "all methods but RPBE": {"on_each_member's_sign": {"agree": 2, "disagree": 1}, "on_each_pair's_order": {"agree": 3, "disagree": 0}}, "all methods": {"on_each_member's_sign": {"agree": 2, "disagree": 1}, "on_each_pair's_order": {"agree": 3, "disagree": 0}}, "HSE06-D3(BJ) against r²SCAN+rVV10": {"on_each_member's_sign": {"agree": 3, "disagree": 0}, "on_each_pair's_order": {"agree": 3, "disagree": 0}, "mean_difference": 0.0367, "mean_absolute_difference_as_percent_of_the_mean_size": 14.1, "mean_absolute_difference_in_changes_between_members_as_percent_of_their_mean_size": 20.3}, "rev-vdW-DF2 against r²SCAN+rVV10": {"on_each_member's_sign": {"agree": 2, "disagree": 1}, "on_each_pair's_order": {"agree": 3, "disagree": 0}, "mean_difference": 0.157, "mean_absolute_difference_as_percent_of_the_mean_size": 34.8, "mean_absolute_difference_in_changes_between_members_as_percent_of_their_mean_size": 8.7}, "ωB97M-V against r²SCAN+rVV10": {"on_each_member's_sign": {"agree": 3, "disagree": 0}, "on_each_pair's_order": {"agree": 3, "disagree": 0}, "mean_difference": -0.0533, "mean_absolute_difference_as_percent_of_the_mean_size": 11.9, "mean_absolute_difference_in_changes_between_members_as_percent_of_their_mean_size": 4.3}, "RPBE against r²SCAN+rVV10": {"on_each_member's_sign": {"agree": 2, "disagree": 1}, "on_each_pair's_order": {"agree": 3, "disagree": 0}, "mean_difference": 0.377, "mean_absolute_difference_as_percent_of_the_mean_size": 83.7, "mean_absolute_difference_in_changes_between_members_as_percent_of_their_mean_size": 13.0}}}]}